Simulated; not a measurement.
{"step": "MoO2Br2* → MoO2Br* + Br*", "covered_by": "Si*, 6 in the cell, or 5.4 a nm²", "face": "Mo(321)", "about": "Part of a network of reactions for the thermal atomic layer deposition of Mo on itself. The slab was cut from the crystal at rev-vdW-DF2's lattice (a = 3.149 Å), and is 8.2 Å thick, with its lowest 45% of atoms held. It has narrow (110) terraces, between close-packed steps. In rev-vdW-DF2's tests of this slab with Cl, CO and an adatom, a finer k-mesh than the energies' moved an energy of adsorption by up to 0.02 eV (0.9%), a wider cell (where the site was the same) by 0.010 eV (0.5%), and more held layers by 0.007 eV (0.4%), where the percentages are of those energies' mean size.", "method": "Plane-wave PAW DFT in our DFT code. rev-vdW-DF2 made the structures and vibrations, from starts that learned potentials proposed, and r²SCAN+rVV10, optB88-vdW and RPBE are single points on those structures. optB88-vdW is close kin to rev-vdW-DF2, so their agreement shows little. RPBE has no dispersion, so it binds large fragments too weakly, to the slab and to each other. A star marks what is adsorbed. Energies are electronic, with no zero-point energy unless they say so. PET-MAD ran with D3 dispersion. The slab is Mo66, with its lowest 30 atoms held, in a cell of 1.11 nm² by 25 Å, with a dipole correction. Its k-mesh is 2×2 shifted for structures and 3×3 for energies, which are extrapolated from a Gaussian smearing of 0.2 eV. Each energy had a search for lower electronic states. rev-vdW-DF2's also tested for a magnet, and the other methods have spin only where it found one. In a bond or a structure the slab's atoms are marked (s) and the layer's (l), and z is from the slab's highest atom under the layer alone. Atoms count as bonded within 1.22 times the sum of their covalent radii plus 0.1 Å, and hollows of different stacking aren't told apart. Wavenumbers are with the slab held still, so by the reduced mass the stretch of a bond to one of its atoms is too low, by up to about half where that atom is much the lighter. The layer is held still too, so the stretch of a heavy atom's bond to one of its light atoms can be several times too low. The layer serves as the surface. Its atoms stay near their places in the lowest arrangement found in which all touch the slab, and none of the slab's moves by over about 1.8 Å. Each energy is taken against that layer alone. Whatever the equation names is added to the whole layer. Whether such a layer would form, or last at a process's temperature, isn't tested here. Each reactant and product is at its lowest found, in a cell of its own with the whole layer.", "the_layer_alone_in_rev-vdW-DF2": {"copies_by_their_bonds": {"Si to 6 Mo": 6}, "contacts_of_bonding_length_between_copies": {"Si–Si": 6}}, "search": "The learned potential PET-MAD began 18 scans and 40 guesses with the bonds half made, and refined the lowest. DFT tried 1 of its lowest paths, and a lower one may exist. Moves between sites are taken to be faster than the step.", "known_errors": ["Against 15 barriers of small molecules on Ru, Rh, Ir and NiAl, derived from measurements (three are those of functionals that match molecular beams, one of them RPBE), the mean absolute error was 0.41 eV (46% of the mean size) in rev-vdW-DF2, 0.50 (55%) in r²SCAN+rVV10, 0.35 (39%) in optB88-vdW and 0.16 (18%) in RPBE. On average rev-vdW-DF2 put the 7 from the gas 0.56 eV (77%) too low, the 5 splittings on the surface 0.29 eV (31%) too low and the 3 recombinations 0.28 eV (22%) too high. In rev-vdW-DF2, 29 differences between them of over 0.2 eV (0.87 on average) were 58% off, and 86% had the right sign. So rev-vdW-DF2 missed our pass mark (0.2 eV and 25%, with differences under 50% off and 85% right in sign). RPBE met it. Trends between faces are barely tested. No measured case had a halogen, a precursor or a large ligand, or was on Mo or a silicide.", "In all 26 whole reactions that were checked against tabulated enthalpies (of metal halides, carbonyls and RuO₄), all four methods put the way from the gaseous precursor to the film too far uphill, by a mean 1.6 to 1.9 eV a molecule (47% to 57% of the mean size). Their spread doesn't show this error, and how it's shared among the steps is unknown.", "That check is of clean faces. Among spectators only two values were checked, water's binding among O on Ru and CO's barrier to burning among O on Rh (with 0.44 of a layer, against the measured 0.5), and the mean absolute error was 0.18 eV (20% of the mean size) in rev-vdW-DF2, 0.33 (37%) in r²SCAN+rVV10, 0.18 (21%) in optB88-vdW and 0.27 (30%) in RPBE. These are too few for a pass.", "A lower arrangement may exist. A fragment that is no step's reactant has seldom had such a start.", "Of 161 random states and tops on covered faces, a search twice as long from another seed found one lower by over 0.1 eV for 29 (18%), by 1.12 eV at most, and only a higher one for 25. It found one for 1 of the 2 that had none.", "In 14 random cases with no spin in the narrower cells, VASP's r²SCAN+rVV10 gave the saddles' heights over their two ends within 0.008 eV of this program's on average (1.0% of their mean size), and 0.04 eV at worst."], "outcome": "On the lowest proposed path DFT found no saddle, and its start relaxed straight to the products. The top is no stationary point: DFT relaxed it with its reacting coordinates held where PET-MAD's path was highest, and with springs on any other bond within the adsorbate that was about to part.", "in_rev-vdW-DF2": {"apart": {"MoO2Br2*": "Mo to 4 Mo and 1 Si; Br to 1 Mo; Br to 2 Mo; O to 2 Mo and 1 Si; O to 1 Si"}, "along_the_path": {"top": {"eV_against_the_top_on_the_structures_mesh": 0.0, "parting_Mo1–Br2_Å": 4.18, "bonded": "Mo to 3 Mo and 1 Si; Br to 3 Mo; Br to 1 Mo; O to 2 Mo; O to 1 Si"}, "after": {"eV_against_the_top_on_the_structures_mesh": -0.11, "parting_Mo1–Br2_Å": 3.6, "bonded": "Mo to 4 Mo and 2 Si; Br to 2 Mo (×2); O to 2 Mo; O to 1 Si"}}, "at_the_top": {"bonds_to_the_slab_Å": {"Mo1–Mo(s)": [2.45, 2.76, 2.87], "Mo1–Si(l)": [2.66], "Br2–Mo(s)": [2.64, 2.65, 2.84], "Br3–Mo(s)": [2.64], "O4–Mo(s)": [2.08, 2.16], "O5–Si(l)": [1.69]}, "own_bonds_Å": {"Mo1–Br3": 2.74, "Mo1–O4": 1.94, "Mo1–O5": 1.93}, "bader_charge_e": -2.28, "bader_charges_e": {"Mo1": 1.06, "Br2": -0.47, "Br3": -0.48, "O4": -1.06, "O5": -1.33}, "work_function_eV": {"the_layer_alone": 4.76, "with_it": 5.01}, "wavenumbers_cm-1": "48 58 81 111 114 140 156 166 173 207 275 397 509 561 623", "structure_Å": "Mo1 0.00 0.00 1.53; Br2 3.55 -2.17 1.90; Br3 -0.86 2.40 2.54; O4 1.85 0.55 1.69; O5 -1.45 -0.98 2.35; Mo(s) -1.53 1.01 -0.67; Mo(s) 0.32 -0.95 -0.70; Mo(s) 1.49 1.78 0.05; Si(l) -1.96 -1.70 0.91; Mo(s) 2.40 -2.80 -0.61; Mo(s) 5.41 -2.11 0.03; Mo(s) 3.24 -0.18 0.19; Mo(s) -0.58 3.46 0.14"}}, "notes": ["The clean face's top is no saddle.", "Where a top lies below the reactants or the products, the barrier is only the rise to the higher of those."], "doubts": ["Some of these results are doubtful; see the notes after them."], "notes_on_the_results": {"doubts": ["On PET-MAD 41 of 112 starts of MoO2Br2* broke up, so it may split as it lands. Its state is only the lowest that stayed whole.", "In rev-vdW-DF2 1 of 5 starts of MoO2Br2* on the clean face didn't stay as they were. The lowest of those became MoO2Br* + Br*, 0.12 eV below the given state, which may be short-lived.", "On PET-MAD 83 of 112 starts of MoO2Br2* on the clean face broke up, so it may split as it lands. Its state is only the lowest that stayed whole."]}, "run_times": ["a search for a fragment's layers with the learned potential PET-MAD (92 atoms): 1,812 s on 16 vCPUs (AMD EPYC).", "anneals by molecular dynamics, and relaxations with a learned potential, and not DFT (72 atoms): 118 s on one shared H100.", "relaxations with a learned potential, and not DFT (72 atoms): 1 s on one shared H100.", "rev-vdW-DF2 relaxation of a slab in our DFT code, 3 runs (72 atoms): 69 to 80 s each on 16 vCPUs (AMD EPYC, Intel Xeon).", "rev-vdW-DF2 single point on a slab in our DFT code, with a search for lower electronic states, 3 runs (72 to 77 atoms): 23 to 434 s each on 16 vCPUs (AMD EPYC).", "a search for a fragment's poses with the learned potential PET-MAD (77 atoms): 706 s on 16 vCPUs (Intel Xeon).", "a search for a step's saddles with the learned potential PET-MAD (77 atoms): 560 s on 16 vCPUs (Intel Xeon).", "rev-vdW-DF2 search for a saddle and its ends in our DFT code, with the learned potential PET-MAD choosing the steps (77 atoms): 3,273 s on 16 vCPUs (Intel Xeon).", "r²SCAN+rVV10 single point on a slab in our DFT code, with a search for lower electronic states, 2 runs (72 to 77 atoms): 201 to 339 s each on 16 vCPUs (AMD EPYC, Intel Xeon).", "optB88-vdW single point on a slab in our DFT code, with a search for lower electronic states, 2 runs (72 to 77 atoms): 59 to 135 s each on 16 vCPUs (Intel Xeon).", "RPBE single point on a slab in our DFT code, with a search for lower electronic states, 2 runs (72 to 77 atoms): 55 to 57 s each on 16 vCPUs (AMD EPYC).", "rev-vdW-DF2 force constants of an adsorbate by finite differences in our DFT code (77 atoms): 477 s on 16 vCPUs (AMD EPYC)."]}